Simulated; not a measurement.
{"material": "Cmcm Y₃Ge₄(001) on P6₃/mmc Zn(0001)", "family": "joints between two conductors", "design": {"substrate": "Zn", "film": "Y3Ge4", "fit": 1}, "method": "One abrupt interface between two stoichiometric slabs in vacuum, at 0 K, with the film strained to the substrate. Indices are on the axes of each space group's standard setting. Each crystal was relaxed beforehand in r²SCAN+rVV10 in VASP. The learned potential PET-MAD ranked its faces and endings, and with D3 chose the arrangement, and but for magnetic metals and some other magnets set the film's thinning and inner displacements and each slab's far face, which DFT holds as they are. r²SCAN+rVV10 in our DFT code (PAW, 480 eV, dipole correction) relaxed up to 6 Å on each side of the interface, and the same atoms of each slab alone, for up to three pairs of endings. The values are those of the pair with the highest work of separation less the cost of its two cuts, which is the potential's less what the bare slabs gain in DFT.", "check_against_measurements": {"summary": "The works were compared with published values for 30 pairs. The 6 pairs of solid elements, whose values rest on estimated surface energies, were 0.27 J/m² off (root mean square), but the 24 of a metal on a carbide, nitride or boride, mostly measured as liquid drops and then raised by 28% (the median by which the solid metals' calculated surface energies exceed their liquids' measured surface tensions), were 1.3 J/m² too high on average, and their differences hardly beat predicting none (1.15 against 1.26 J/m²). The work functions of 41 faces, nearly all of elements, were 0.31 eV off, and 0.11 eV too low on average. Works between other compounds, and the distance, are unchecked. About a fifth of the library was added after this comparison: most of its magnets, ordered alloys and semimetals, every crystal of over 24 atoms, and those with Pr, Nd or a noble gas.", "properties": {"work of separation": {"bar": "missed, with an error in a change of 1.18 J/m², against a bar of 0.45 and 1.44 for predicting no change", "least_change_taken_as_resolved": "1.45 J/m²"}, "contact potential": {"bar": "missed, with an error in a change of 0.41 eV, against a bar of 0.30 and 0.82 for predicting no change", "least_change_taken_as_resolved": "0.45 eV"}}}, "warnings": ["Nothing tests how far the two crystals would react in time, or whether this interface could be grown. Other faces, endings or oxygen contents can give very different values."], "caution": "Some of these results are doubtful; see the notes after them.", "substrate": {"formula": "Zn", "space_group": "P6_3/mmc", "lattice_lengths_A": [2.628, 2.628, 4.727], "face": "(0001)", "cells_in_the_ending": 1, "outer_planes_before_relaxing": "Zn, Zn at 2.4 Å", "bare_work_function_eV": 4.32}, "film": {"formula": "Y3Ge4", "space_group": "Cmcm", "lattice_lengths_A": [4.066, 10.633, 14.208], "face": "(001)", "cells_in_the_ending": 1, "outer_planes_before_relaxing": "YGe, YGe at 2.2 Å", "on_the_relaxed_bare_face": "each element's outermost atom lies at a depth of 0.0 Å for Ge and 0.0 Å for Y", "note": "The lattice lengths are the unstrained crystal's, and the bare levels the strained film's.", "bare_work_function_eV": 2.99}, "fit": "5 cells of Y₃Ge₄(001) on 18 of Zn(0001), with [310] along [11-20], in 107.6 Å² and 160 atoms; the film is strained by +3.8% and −4.1% in the plane and +0.4% along its normal", "values": {"work_of_separation_J_per_m2": 1.5, "shortest_distance_across_A": 2.45, "contact_potential_eV": -1.33}, "standard_errors": {}, "definitions": {"work_of_separation_J_per_m2": "The energy to part the interface into two relaxed slabs, with the film still strained.", "shortest_distance_across_A": "The shortest distance between an atom of the substrate and one of the film.", "contact_potential_eV": "The film's work function less the substrate's, on the bare faces that join."}, "search": ["the learned potential PET-MAD, with D3's dispersion, relaxed 48 placings of 3 pairs of endings, and has a work of separation of 1.84 J/m² for this one", "Zn ends, before relaxing and in one cell of its face, in Zn, Zn at 2.4 Å", "Y₃Ge₄ ends, before relaxing and in one cell of its face, in YGe, YGe at 2.2 Å"], "other_endings": ["in the same DFT with Y₃Ge₄ ending in YGe, Ge at 1.5 Å, YGe at 3.0 Å, which ranks 0.13 J/m² behind: contact potential −0.34 eV and work of separation 1.44 J/m², with a bare work function of 3.98 eV for Y₃Ge₄ and Ge–Zn nearest across (its joined cell's furthest atom, of Zn, moved 0.99 Å)", "in the same DFT with Y₃Ge₄ ending in Ge, YGe at 1.5 Å, which ranks 0.41 J/m² behind: contact potential +0.04 eV and work of separation 1.09 J/m², with a bare work function of 4.36 eV for Y₃Ge₄ and Ge–Zn nearest across (its joined cell's furthest atom, of Ge, moved 0.76 Å)"], "bonding": "shortest distance across 2.45 Å (Ge–Zn, the film's atom first); contacts within 1.17 times their covalent radii and 0.7 Å of both atoms' shortest: Ge–Zn 10.2 per nm² at 2.45–2.67 Å, Y–Zn 26.0 per nm² at 2.93–3.62 Å", "structure": {"cell_A": [[7.883, 0.0, 0.0], [0.0, 13.654, 0.0], [0.0, 0.0, 38.4]], "symbols": "Zn Zn Zn Zn Zn Zn Zn Zn Zn Zn Zn Zn Zn Zn Zn Zn Zn Zn Zn Zn Zn Zn Zn Zn Zn Zn Zn Zn Zn Zn Zn Zn Zn Zn Zn Zn Zn Zn Zn Zn Zn Zn Zn Zn Zn Zn Zn Zn Zn Zn Zn Zn Zn Zn Zn Zn Zn Zn Zn Zn Zn Zn Zn Zn Zn Zn Zn Zn Zn Zn Zn Zn Zn Zn Zn Zn Zn Zn Zn Zn Zn Zn Zn Zn Zn Zn Zn Zn Zn Zn Ge Y Ge Y Ge Ge Y Ge Y Ge Y Ge Ge Y Ge Y Ge Y Ge Ge Y Ge Y Ge Y Ge Ge Y Ge Y Ge Y Ge Ge Y Ge Y Ge Y Ge Ge Y Ge Y Ge Y Ge Ge Y Ge Y Ge Y Ge Ge Y Ge Y Ge Y Ge Ge Y Ge Y Ge Y Ge Ge Y", "substrate_atoms": 90, "positions_from_the_learned_potential_A": [[1.31, 0.76, 7.04], [7.88, 1.52, 9.42], [1.31, 0.76, 11.71], [0.18, 1.46, 14.12], [2.07, 0.81, 16.05], [3.93, 0.76, 7.04], [2.62, 1.52, 9.42], [3.94, 0.76, 11.71], [2.75, 1.59, 13.82], [4.4, 0.25, 17.52], [2.62, 3.03, 7.04], [1.31, 3.79, 9.42], [2.63, 3.03, 11.71], [2.02, 3.49, 15.4], [1.25, 2.75, 17.77], [1.31, 5.31, 7.04], [7.88, 6.07, 9.42], [1.31, 5.31, 11.71], [0.15, 5.32, 14.17], [1.02, 5.43, 16.69], [6.56, 0.76, 7.04], [5.25, 1.52, 9.42], [6.57, 0.76, 11.71], [5.32, 1.37, 15.14], [7.33, 0.62, 16.73], [5.25, 3.03, 7.04], [3.94, 3.79, 9.42], [5.26, 3.03, 11.71], [4.05, 3.77, 13.97], [4.47, 3.2, 16.69], [3.93, 5.31, 7.04], [2.62, 6.07, 9.42], [3.94, 5.31, 11.71], [2.54, 5.95, 13.84], [3.82, 5.5, 15.94], [2.62, 7.59, 7.04], [1.31, 8.34, 9.42], [2.63, 7.59, 11.71], [1.28, 8.24, 13.94], [2.4, 7.56, 16.43], [1.31, 9.86, 7.04], [7.88, 10.62, 9.42], [1.31, 9.86, 11.71], [7.8, 10.62, 13.91], [1.22, 9.77, 16.14], [7.88, 3.03, 7.04], [6.56, 3.79, 9.42], [7.88, 3.03, 11.71], [6.47, 3.45, 13.8], [7.27, 3.22, 16.1], [6.56, 5.31, 7.04], [5.25, 6.07, 9.42], [6.57, 5.31, 11.71], [5.52, 6.0, 14.07], [6.1, 5.34, 17.4], [5.25, 7.59, 7.04], [3.94, 8.34, 9.42], [5.26, 7.59, 11.71], [3.89, 8.17, 14.01], [5.07, 7.63, 16.67], [3.93, 9.86, 7.04], [2.62, 10.62, 9.42], [3.94, 9.86, 11.71], [2.48, 10.86, 14.04], [3.87, 9.75, 15.97], [2.62, 12.14, 7.04], [1.31, 12.89, 9.42], [2.63, 12.14, 11.71], [0.63, 12.36, 15.57], [2.93, 11.97, 16.63], [7.88, 7.59, 7.04], [6.56, 8.34, 9.42], [0.0, 7.59, 11.71], [6.49, 8.37, 13.83], [7.48, 7.25, 15.78], [6.56, 9.86, 7.04], [5.25, 10.62, 9.42], [6.57, 9.86, 11.71], [5.15, 10.66, 13.89], [6.49, 9.66, 16.17], [5.25, 12.14, 7.04], [3.94, 12.89, 9.42], [5.26, 12.14, 11.71], [3.9, 13.03, 14.08], [5.54, 12.07, 16.08], [7.88, 12.14, 7.04], [6.56, 12.89, 9.42], [0.0, 12.14, 11.71], [6.6, 13.0, 13.92], [7.61, 11.14, 17.8], [2.37, 7.53, 31.36], [5.29, 8.02, 30.28], [0.38, 8.39, 30.05], [7.13, 10.31, 28.02], [7.25, 7.1, 28.1], [0.36, 8.39, 26.07], [5.33, 8.03, 25.86], [2.69, 8.03, 24.49], [0.03, 8.0, 23.14], [4.99, 7.66, 22.93], [6.13, 5.71, 20.98], [6.02, 8.92, 20.91], [4.95, 7.58, 19.12], [0.01, 7.98, 18.6], [5.52, 4.8, 31.36], [0.56, 5.29, 30.28], [3.53, 5.66, 30.05], [2.4, 7.58, 28.02], [2.52, 4.37, 28.1], [3.52, 5.66, 26.07], [0.6, 5.3, 25.86], [5.84, 5.3, 24.49], [3.19, 5.27, 23.13], [0.28, 4.92, 22.93], [1.4, 2.98, 20.96], [1.26, 6.22, 20.9], [0.24, 4.86, 19.02], [3.23, 5.27, 18.79], [3.95, 12.99, 31.36], [6.87, 13.48, 30.28], [1.95, 0.2, 30.05], [0.82, 2.12, 28.02], [0.95, 12.56, 28.1], [1.94, 0.2, 26.07], [6.91, 13.49, 25.86], [4.26, 13.49, 24.49], [1.61, 13.46, 23.13], [6.56, 13.1, 22.93], [7.69, 11.19, 20.93], [7.55, 0.73, 20.96], [6.49, 13.13, 18.93], [1.57, 13.48, 18.85], [0.79, 2.07, 31.36], [3.72, 2.56, 30.28], [6.68, 2.93, 30.05], [5.55, 4.85, 28.02], [5.68, 1.64, 28.1], [6.67, 2.93, 26.07], [3.76, 2.57, 25.86], [1.11, 2.57, 24.49], [6.34, 2.54, 23.13], [3.42, 2.18, 22.94], [4.52, 0.26, 20.95], [4.39, 3.47, 20.95], [3.4, 2.18, 18.92], [6.33, 2.52, 18.9], [7.1, 10.26, 31.36], [2.14, 10.75, 30.28], [5.11, 11.12, 30.05], [3.98, 13.05, 28.02], [4.1, 9.83, 28.1], [5.09, 11.12, 26.07], [2.18, 10.76, 25.86], [7.42, 10.76, 24.49], [4.76, 10.73, 23.12], [1.83, 10.39, 22.93], [2.93, 8.48, 20.95], [2.82, 11.66, 20.91], [1.87, 10.38, 18.88], [4.77, 10.65, 18.73]], "relaxed_positions_A": [[1.31, 0.76, 7.04], [7.88, 1.52, 9.42], [1.31, 0.76, 11.71], [0.15, 1.46, 14.13], [2.04, 0.8, 16.08], [3.93, 0.76, 7.04], [2.62, 1.52, 9.42], [3.94, 0.76, 11.71], [2.71, 1.59, 13.84], [4.4, 0.29, 17.48], [2.62, 3.03, 7.04], [1.31, 3.79, 9.42], [2.63, 3.03, 11.71], [1.94, 3.57, 15.33], [1.28, 2.76, 17.77], [1.31, 5.31, 7.04], [7.88, 6.07, 9.42], [1.31, 5.31, 11.71], [0.17, 5.46, 14.15], [1.07, 5.5, 16.74], [6.56, 0.76, 7.04], [5.25, 1.52, 9.42], [6.57, 0.76, 11.71], [5.3, 1.45, 15.08], [7.22, 0.57, 16.73], [5.25, 3.03, 7.04], [3.94, 3.79, 9.42], [5.26, 3.03, 11.71], [4.08, 3.72, 14.06], [4.48, 3.22, 16.75], [3.93, 5.31, 7.04], [2.62, 6.07, 9.42], [3.94, 5.31, 11.71], [2.59, 5.92, 13.85], [3.85, 5.54, 15.98], [2.62, 7.59, 7.04], [1.31, 8.34, 9.42], [2.63, 7.59, 11.71], [1.26, 8.2, 13.99], [2.46, 7.63, 16.53], [1.31, 9.86, 7.04], [7.88, 10.62, 9.42], [1.31, 9.86, 11.71], [7.8, 10.62, 13.93], [1.23, 9.78, 16.19], [7.88, 3.03, 7.04], [6.56, 3.79, 9.42], [7.88, 3.03, 11.71], [6.52, 3.53, 13.81], [7.29, 3.24, 16.13], [6.56, 5.31, 7.04], [5.25, 6.07, 9.42], [6.57, 5.31, 11.71], [5.47, 6.0, 14.05], [6.11, 5.35, 17.46], [5.25, 7.59, 7.04], [3.94, 8.34, 9.42], [5.26, 7.59, 11.71], [3.87, 8.18, 14.03], [5.08, 7.69, 16.77], [3.93, 9.86, 7.04], [2.62, 10.62, 9.42], [3.94, 9.86, 11.71], [2.48, 10.83, 14.07], [3.89, 9.78, 15.97], [2.62, 12.14, 7.04], [1.31, 12.89, 9.42], [2.63, 12.14, 11.71], [0.62, 12.35, 15.58], [2.87, 11.94, 16.71], [7.88, 7.59, 7.04], [6.56, 8.34, 9.42], [0.0, 7.59, 11.71], [6.48, 8.37, 13.86], [7.42, 7.23, 15.82], [6.56, 9.86, 7.04], [5.25, 10.62, 9.42], [6.57, 9.86, 11.71], [5.15, 10.66, 13.92], [6.51, 9.68, 16.2], [5.25, 12.14, 7.04], [3.94, 12.89, 9.42], [5.26, 12.14, 11.71], [3.91, 13.03, 14.05], [5.49, 12.04, 16.14], [7.88, 12.14, 7.04], [6.56, 12.89, 9.42], [0.0, 12.14, 11.71], [6.57, 13.0, 14.01], [7.61, 11.13, 17.85], [2.39, 7.58, 31.41], [5.31, 8.07, 30.33], [0.39, 8.44, 30.1], [7.15, 10.36, 28.07], [7.27, 7.15, 28.16], [0.38, 8.44, 26.12], [5.35, 8.08, 25.91], [2.7, 8.08, 24.54], [0.03, 8.01, 23.22], [4.99, 7.67, 22.99], [6.14, 5.72, 21.05], [6.04, 8.93, 20.98], [4.95, 7.6, 19.21], [0.0, 7.98, 18.64], [5.54, 4.85, 31.41], [0.58, 5.34, 30.33], [3.55, 5.71, 30.1], [2.42, 7.63, 28.07], [2.54, 4.42, 28.16], [3.53, 5.71, 26.12], [0.62, 5.35, 25.91], [5.86, 5.35, 24.54], [3.19, 5.28, 23.21], [0.28, 4.93, 23.0], [1.4, 3.0, 21.02], [1.27, 6.22, 20.94], [0.27, 4.87, 19.07], [3.25, 5.27, 18.83], [3.96, 13.04, 31.41], [6.89, 13.53, 30.33], [1.97, 0.25, 30.1], [0.84, 2.17, 28.07], [0.96, 12.61, 28.16], [1.96, 0.25, 26.12], [6.93, 13.54, 25.91], [4.28, 13.54, 24.54], [1.59, 13.48, 23.21], [6.55, 13.12, 23.0], [7.67, 11.23, 20.99], [7.57, 0.74, 21.0], [6.47, 13.13, 18.97], [1.56, 13.5, 18.88], [0.81, 2.12, 31.41], [3.73, 2.61, 30.33], [6.7, 2.98, 30.1], [5.57, 4.9, 28.07], [5.69, 1.69, 28.16], [6.69, 2.98, 26.12], [3.77, 2.62, 25.91], [1.13, 2.62, 24.54], [6.35, 2.54, 23.2], [3.42, 2.2, 23.01], [4.51, 0.29, 21.02], [4.41, 3.47, 20.99], [3.41, 2.19, 18.96], [6.35, 2.52, 18.92], [7.12, 10.31, 31.41], [2.16, 10.8, 30.33], [5.12, 11.17, 30.1], [3.99, 13.1, 28.07], [4.11, 9.88, 28.16], [5.11, 11.17, 26.12], [2.2, 10.81, 25.91], [7.43, 10.81, 24.54], [4.74, 10.74, 23.2], [1.82, 10.42, 22.99], [2.92, 8.51, 21.03], [2.82, 11.68, 20.96], [1.86, 10.39, 18.97], [4.75, 10.61, 18.77]], "largest_force_eV_per_A": 0.018}, "notes_on_the_results": {"warnings": ["The joined cell has rearranged, moving an atom of Zn in Zn by 1.9 Å, and another search could end elsewhere."]}, "run_times": ["structure search with the learned potential PET-MAD and D3 (160 atoms): 269 s on 16 vCPUs (Intel Xeon).", "r²SCAN+rVV10 relaxation of a slab in our DFT code, 7 runs (70 to 160 atoms): 60 to 1,079 s each on 16 vCPUs (AMD EPYC, Intel Xeon).", "r²SCAN+rVV10 single point of a slab in our DFT code, 3 runs (160 atoms): 352 to 524 s each on 60 vCPUs (Intel Xeon).", "r²SCAN+rVV10 single point of a slab in our DFT code, 4 runs (70 to 90 atoms): 103 to 158 s each on 16 vCPUs (Intel Xeon)."]}